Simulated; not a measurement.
{"formula": "SbSBr", "space_group": "Pnma", "property": "the gap in a hybrid that is tuned to an exact condition in this crystal", "method": {"name": "an optimally tuned hybrid, starting from the crystal as relaxed in r²SCAN+rVV10", "program": "Our DFT code; Quantum ESPRESSO 7.5 and the patched development version 8.0dev_s227 for the tuning; Wannier90 4.0.3", "run_in": "an optimally tuned hybrid with spin–orbit coupling", "in_general": "It is a PBE-based variant of Wing et al.'s hybrid (arXiv:2012.03278). Exact exchange has a share 1/ε∞ at long range. At short range it is tuned until removing an electron from a valence Wannier function costs its level's depth. Elements beyond Ni bring spin–orbit coupling. On 16 simple solids' measured cells, ours missed measured gaps by 0.13 eV on average, 0.4 at worst, allowing for omitted zero-point motion. Quantum ESPRESSO gives the energies, Wannier90 the function, pydefect the images' term and our DFT code the bands. Our own scripts find the share and the function's level and spread, and take spin–orbit coupling and off-mesh edges from a simpler hybrid.", "caveats": ["With r²SCAN's permittivity in place of a hybrid's, this version's gaps lay 0.1 eV under the published method's on average in 16 solids, and 0.3 eV under at most."]}, "notes": ["The crystal as relaxed in r²SCAN+rVV10 was calculated, with no atom moved, in a hybrid based on PBE whose share of exact exchange changes smoothly with the distance between electrons, from one value to another, and is half-way at 1.3 Å. That distance, set by a range parameter of 0.2 per bohr, is held fixed. Quantum ESPRESSO and Wannier90 tuned the share, and our DFT code gave the bands."], "caution": "Some of these results are doubtful; see the notes after them.", "structure": {"cell": {"a": 8.332, "b": 3.948, "c": 9.774}, "sites": [["Sb", "4c", 0.1199, 0.25, 0.1331], ["S", "4c", 0.339, 0.25, 0.4531], ["Br", "4c", 0.0129, 0.25, 0.6762]], "relaxed_in": "r²SCAN+rVV10", "starting_structure": "a measured one from the Crystallography Open Database"}, "values": {"band_gap_by_the_optimally_tuned_hybrid_in_eV": 2.44, "excess_of_the_least_direct_gap_over_the_band_gap_by_the_optimally_tuned_hybrid_in_eV": 0.16, "tuned_share_of_exact_exchange_at_short_range_in_%": 20.9, "spread_of_the_Wannier_function_that_it's_tuned_on_in_Å²": 3.56}, "notes_on_the_results": {"notes": ["At long range the share is 13.3%, the inverse of the electronic permittivity, which by perturbation theory in r²SCAN is 7.51, the mean of the principal values 5.77, 7.12 and 9.66. One share is a rough description of screening that differs so much by direction.", "The share at short range was tuned on a Wannier function of the topmost isolated valence bands (6 per formula unit). Of the functions nearest to S, which make up 64% of the levels near the valence top, it had the highest mean level in a first trial. Its centre is 0.52 Å from S, and its spread is 3.56 Å². The functions nearest to Br make up 36%, and tuning on one of them could move the gap by a few tenths of an eV or more.", "In exact theory, taking an electron out of the highest filled level costs just that level's depth. A solid's bands are too spread out to show whether a hybrid obeys this, so it is asked of the function. In a cell of 48 atoms, with 0.26 eV added for the hole's periodic images, taking the electron out cost 0.02 eV more than the depth at a share of 20%, and 0.07 eV less than the depth at a share of 25%. A straight line through those gives the tuned share, 20.9%. An error of a tenth in the images' term would move that by 1.4 points.", "Band gap in the tuned hybrid, with spin–orbit coupling: 2.44 eV, indirect, from a point near k = (0, 0.22, 0) to a point near k = (0.25, 0, 0.35). The least direct gap is 2.60 eV, at a point near k = (0.21, 0, 0.37). Without the coupling the band gap is 2.53 eV. The change that the coupling makes was found on a coarser k-mesh. Here k is in the reciprocal axes of the conventional cell."]}, "run_times": {"this_calculation": ["Our DFT code, r²SCAN DFPT permittivity and Born charges with their ground state (12 atoms, 60 k-points, further k-points of its own for the field's response): 17 s on 16 vCPUs (Intel Xeon).", "pydefect, image-charge correction: 2 s on 4 vCPUs (AMD EPYC).", "Our DFT code, PBE-based global hybrid single point with band energies, 2 runs (12 atoms): 45 s (32 k-points, bands at 4 k-points) and 54 s (12 k-points, bands at 6 k-points) on 16 vCPUs.", "Our DFT code, range-separated hybrid single point, 2 runs (12 atoms): 15 s (12 k-points) and 28 s (32 k-points) on 16 vCPUs (AMD EPYC).", "Our DFT code, r²SCAN+SOC single point with band energies (12 atoms, 20 k-points, with a search for the band edges over many further k-points): 13 s on 16 vCPUs (Intel Xeon).", "Our DFT code, PBE-based global hybrid+SOC single point with band energies (12 atoms, 12 k-points, bands at 4 k-points): 5.9 min on 16 vCPUs (Intel Xeon)."]}}